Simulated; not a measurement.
{"formula": "La2EuS4", "space_group": "I-42d", "property": "magnetic ordering temperature, exchange couplings and magnons", "method": {"name": "r²SCAN+U (U = 5.4 eV on Eu) linear response, with a classical Monte Carlo", "program": "The DFT code and UppASD 6.0.2", "known_error": "It gave 0.5 to 2.9 times the measured one, and came within a quarter for none."}, "notes": ["These values belong to the calculated collinear order, which may well not be the real one, and another order would have others.", "The spins are turned slightly, with all the electrons free to relax, and the energy is mapped on E = −Σ J e·e over pairs of unit vectors, so a positive J favours parallel spins.", "The Curie–Weiss temperature is much rougher than an ordering temperature, and can have the wrong sign where couplings compete.", "A coupling's neighbours are the number of such pairs that an atom of its first site has, on average.", "With the same couplings, quantum spins S would have mean-field and Curie–Weiss temperatures (S + 1)/S times as large as these classical ones.", "The model leaves out the spins' dipolar energy, which matters where they order at a few kelvin.", "With a U the couplings and magnons may still be too strong. Classical spins order too low, which can hide that in the temperature.", "The remaining notes are on the crystal's structure and ground state.", "r²SCAN can make the volume of a compound of divalent Eu 5% too small.", "r²SCAN puts europium's filled 4f states too high, so the real gap may be much wider than r²SCAN's.", "r²SCAN can choose the wrong magnetic order, or give one to a crystal that really has none."], "caution": "The crystal's structure or ground state is in some doubt; see the notes after the results.", "structure": {"cell": {"a": 8.772, "c": 8.726}, "sites": [["La", "8d", 0.3705, 0.25, 0.125], ["Eu", "4a", 0, 0, 0], ["S", "16e", 0.0737, 0.1763, 0.304]], "relaxed_in": "r²SCAN", "starting_structure": "a calculated one from the Alexandria database"}, "values": {"curie_temperature_K": 2.2, "mean_field_temperature_K": 3.7, "curie_weiss_temperature_K": 3.7, "model_keeps_the_order": true, "magnon_bandwidth_meV": 0.54, "spin_wave_stiffness_meV_Å2": 0.83, "exchange_stiffness_pJ_per_m": 0.01, "mean_spins_with_what_they_induce_μB": {"Eu": 7.0}, "chief_couplings": [{"pair": "Eu–Eu", "distance_Å": 4.9, "neighbours": 4, "J_meV": 0.25}, {"pair": "Eu–Eu", "distance_Å": 7.58, "neighbours": 8, "J_meV": 0.01}, {"pair": "Eu–Eu", "distance_Å": 7.88, "neighbours": 4, "J_meV": -0.01}, {"pair": "Eu–Eu", "distance_Å": 8.77, "neighbours": 4, "J_meV": -0.02}]}, "ground_state": {"method": "r²SCAN", "program": "dft", "energy_above_hull_meV_per_atom": 0, "magnetic_order": "ferromagnetic", "kind_of_order_is_decided_in_this_method": false}, "notes_on_the_results": {"notes": ["Europium's couplings are weak, so they can be sensitive to the PAW data, to the U, and to the orbitals on which that acts, which here are orthogonalised pseudo-atomic ones.", "In this calculation it is an insulator.", "All of one atom's couplings add up to: Eu +0.95 meV. The model fades them out between 7 and 14 Å, and each sum is of the faded ones, though the chief couplings are given whole.", "In the model this order is stable against every small turn, so no spiral, canting or other order lies lower.", "The magnons are from linear spin-wave theory without anisotropy. Their stiffness is the geometric mean of three principal values that run from 0.40 to 1.2 meV Å².", "The response is on a k-mesh of 64 points, with a smearing of 0.05 eV.", "The remaining notes are on the crystal's structure and ground state.", "Learned potentials relaxed some other structures of this formula and put them higher, and DFT didn't calculate them, so one may still be lower.", "The magnetic order is undecided, since the lowest states are too close to rank with confidence.", "The gap depends on the order: in r²SCAN and on the same k-points, another state, with opposed spins and no net moment, has a gap that is 0.10 eV wider."]}, "run_times": {"this_property": ["r²SCAN+U single point (14 atoms, 45 k-points, spin-polarised, light settings): 29 s on 4 vCPUs (Intel Xeon).", "r²SCAN+U single point with exchange couplings (14 atoms, 4×4×4 k-mesh, spin-polarised): 12 min on 8 vCPUs (Intel Xeon).", "UppASD, classical Heisenberg Monte Carlo temperature scan with the model's ground state and spin waves (2 spins and 58 couplings per cell, supercells of some thousands of spins): 78 s on 2 vCPUs (AMD EPYC).", "Together these used 1.7 vCPU-hours."]}}